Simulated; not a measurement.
{"formula": "MgV2O6", "space_group": "C2/m", "property": "band gap", "method": {"name": "HSE06, without phonons or spin–orbit coupling, but for the values that name the coupling", "program": "dft", "known_error": "In our tests on 35 oxides of early transition metals to which it gave over 4 eV, HSE06's gap was always wider than the measured one, mostly an edge of absorption, by 1.0 eV on average."}, "notes": ["HSE06's band edges were sought on its k-mesh, at points where the ground state's bands lie at or near their edges, and where its own levels pointed to a narrower gap. So a place that symmetry doesn't fix is usually taken from those bands, and is only rough.", "Coordinates of k are in the reciprocal axes of the conventional cell.", "The remaining notes are on the crystal's structure and ground state.", "A real form can lie above another if it is made at high pressure or temperature. DFT can also misrank two forms, as r²SCAN puts rutile above anatase, and hcp Co above bcc."], "caution": "The crystal's structure or ground state is in some doubt; see the notes after the results.", "structure": {"cell": {"a": 9.326, "b": 3.44, "c": 6.784, "beta": 111.57}, "sites": [["Mg", "2a", 0, 0, 0], ["V", "4i", 0.1952, 0, 0.6596], ["O", "4i", 0.0417, 0, 0.7267], ["O", "4i", 0.3085, 0, 0.4364], ["O", "4i", 0.3489, 0, 0.8854]], "relaxed_in": "r²SCAN", "starting_structure": "a measured one from the Crystallography Open Database"}, "values": {"band_gap_eV": 4.16, "gap_type": "indirect, but nearly direct", "valence_top_at": "near k = (0.47, 0.36, 0.34)", "conduction_bottom_at": "near k = (0.57, 0.4, −0.59)", "least_direct_gap_eV": 4.17, "least_direct_gap_at": "near k = (0.51, 0.4, −0.58)", "band_gap_with_spin_orbit_eV": 4.16}, "ground_state": {"method": "r²SCAN", "program": "dft", "energy_above_hull_meV_per_atom": 13, "band_gap_eV": 3.0, "magnetic_order": "none"}, "notes_on_the_results": {"notes": ["At their nearest, the two edges' k-points lie 0.14 Å⁻¹ apart.", "Spin–orbit coupling doesn't change the gap in r²SCAN on this structure, and so is taken not to change HSE06's.", "The remaining notes are on the crystal's structure and ground state.", "The crystal lies 13 meV per atom above another structure of this formula, one built by analogy with a form of NiV₂O₆, in space group C2/c."]}, "run_times": {"this_property": ["HSE06 single point with band energies (9 atoms, 108 k-points, bands at 6 k-points): 60 s on 16 vCPUs (AMD EPYC).", "r²SCAN+SOC single point with band energies (9 atoms, 108 k-points, with a search for the band edges): 72 s on 16 vCPUs (AMD EPYC).", "Together these used 35 vCPU-minutes.", "Of these, the runs added for a study of the band edges with spin–orbit coupling used 19 vCPU-minutes."]}}